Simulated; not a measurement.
{"series": "Mo(OH)*, on the clean faces of conductors", "what_changes": "the face", "about": "These values are gathered from the members' own records, and the series may have further members that aren't given here. A pair of members is compared in the methods that have both. The methods disagree on it if two put it in opposite orders, each by more than any stated margin, and it's otherwise too close to tell if one is within that margin. Signs are counted likewise. A percentage is null where the mean size is within the margin. Agreement between methods doesn't show that they're right.", "quantities": [{"quantity": "the energy of Mo(solid) + H2O(g) → Mo(OH)* + 0.5 H2(g), in eV", "methods_and_checks": ["Plane-wave PAW DFT. rev-vdW-DF2 made the structures and vibrations, from starts that learned potentials proposed, and r²SCAN+rVV10, optB88-vdW and RPBE are single points on those structures. optB88-vdW is close kin to rev-vdW-DF2, so their agreement shows little, and RPBE has no dispersion, so it binds large fragments too weakly. A star marks what is adsorbed. Each fragment is alone in its cell on a clean face, where a film that grows is crowded and rough. Energies are electronic, with no zero-point energy unless they say so. Against 9 binding energies of H, O and small molecules on Ru, Rh and Ir, derived from measurements, the mean absolute error was 0.33 eV (29% of the mean size) in rev-vdW-DF2, 0.49 (43%) in r²SCAN+rVV10, 0.33 (29%) in optB88-vdW and 0.29 (25%) in RPBE. In rev-vdW-DF2, all of them were too strong. RPBE's error is mostly that of NH₃ and two alkanes, which it binds too weakly or not at all. In rev-vdW-DF2, 7 differences between them of over 0.2 eV (0.61 on average) were 25% off, and 100% had the right sign. So rev-vdW-DF2 missed our pass mark (0.2 eV and 25%, with differences under 50% off and 85% right in sign). Trends between faces are barely tested. No measured case had a halogen, a precursor or a large ligand, or was on Mo or a compound. In all 26 whole reactions that were checked against tabulated enthalpies (of metal halides, carbonyls and RuO₄), all four methods put the way from the gaseous precursor to the film too far uphill, by a mean 1.6 to 1.9 eV a molecule (47% to 57% of the mean size). Their spread doesn't show this error, and how it's shared among the steps is unknown."], "members": [{"member": "Mo(110)", "rev-vdW-DF2": 0.07, "r²SCAN+rVV10": 0.06, "optB88-vdW": -0.07, "RPBE": 0.36}, {"member": "Mo(111)", "rev-vdW-DF2": -1.39, "r²SCAN+rVV10": -1.54, "optB88-vdW": -1.45, "RPBE": -1.09}, {"member": "Mo(321)", "note": "In DFT 1 of its 5 starts didn't stay whole, and the lowest of those became Mo* + OH*, so this minimum may be a high and short-lived one, whose energy is no guide to how strongly the face binds it.", "rev-vdW-DF2": -1.07, "r²SCAN+rVV10": -1.21, "optB88-vdW": -1.14, "RPBE": -0.64}, {"member": "Mo₃Si(110)", "rev-vdW-DF2": -0.15, "r²SCAN+rVV10": -0.13, "optB88-vdW": -0.21, "RPBE": -0.03}, {"member": "Mo₅Si₃(110)", "rev-vdW-DF2": -0.07, "r²SCAN+rVV10": -0.16, "optB88-vdW": -0.14, "RPBE": -0.02}, {"member": "hexagonal MoSi₂(10-11)", "rev-vdW-DF2": -0.44, "r²SCAN+rVV10": -0.63, "optB88-vdW": -0.52, "RPBE": -0.36}, {"member": "tetragonal MoSi₂(110)", "rev-vdW-DF2": 0.41, "r²SCAN+rVV10": 0.46, "optB88-vdW": 0.26, "RPBE": 0.5}, {"member": "tetragonal MoSi₂(112)", "rev-vdW-DF2": -0.81, "r²SCAN+rVV10": -0.96, "optB88-vdW": -0.86, "RPBE": -0.79}, {"member": "β-Mo₂N(001)", "rev-vdW-DF2": 0.32, "r²SCAN+rVV10": 0.34, "optB88-vdW": 0.2, "RPBE": 0.61}], "agreement": {"margin": 0.05, "all methods but RPBE": {"on_each_member's_sign": {"agree": 8, "disagree": 1}, "on_each_pair's_order": {"agree": 35, "disagree": 0, "too_close_to_tell": 1}}, "all methods": {"on_each_member's_sign": {"agree": 6, "disagree": 1, "too_close_to_tell": 2}, "on_each_pair's_order": {"agree": 33, "disagree": 2, "too_close_to_tell": 1}}, "r²SCAN+rVV10 against rev-vdW-DF2": {"on_each_member's_sign": {"agree": 9, "disagree": 0}, "on_each_pair's_order": {"agree": 35, "disagree": 0, "too_close_to_tell": 1}, "mean_difference": -0.0711, "mean_absolute_difference_as_percent_of_the_mean_size": 17.3, "mean_absolute_difference_in_changes_between_members_as_percent_of_their_mean_size": 14.4}, "optB88-vdW against rev-vdW-DF2": {"on_each_member's_sign": {"agree": 8, "disagree": 1}, "on_each_pair's_order": {"agree": 36, "disagree": 0}, "mean_difference": -0.0889, "mean_absolute_difference_as_percent_of_the_mean_size": 16.9, "mean_absolute_difference_in_changes_between_members_as_percent_of_their_mean_size": 5.7}, "RPBE against rev-vdW-DF2": {"on_each_member's_sign": {"agree": 7, "disagree": 0, "too_close_to_tell": 2}, "on_each_pair's_order": {"agree": 33, "disagree": 2, "too_close_to_tell": 1}, "mean_difference": 0.186, "mean_absolute_difference_as_percent_of_the_mean_size": 35.3, "mean_absolute_difference_in_changes_between_members_as_percent_of_their_mean_size": 22.3}}}]}